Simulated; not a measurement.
{"film": "amorphous InGaZnO₄ (cooled at 270 K/ps)", "defect": "two H in an oxygen vacancy", "method": "Plane-wave PAW DFT in VASP 6.6.1, with the potentials In_d, Ga_d_GW, Zn, O and H, at 450 eV, in a periodic amorphous cell of about 72 metal atoms, made self-consistent at the one k-point (¼, ¼, ¼). Each run begins with a rough one in PBEsol, which in a charged cell gives a BRMIX warning, as it starts from neutral atoms. Every run is a single point at a structure that r²SCAN relaxed in our DFT code, in a cell that a learned potential had quenched. A defect's structure is a minimum from a search about one site. It needn't be the lowest there, nor its charge the stable one. The cell has one defect for about 100 O, and a uniform background cancels any charge. Its O are matched to the perfect film's by the least movement, which also names any vacant site, and a distance from the defect is from the nearest of that site and its H. r²SCAN and LAK are meta-GGAs, and HSE06 is a screened hybrid. A shift is a core electron's binding energy, as XPS sees it, less its element's mean in the perfect cell. An initial-state shift has no hole, and is that of the depth of r²SCAN's 1s level, for the metals too. A shift with the hole comes from the cost in total energy of taking an electron from one atom's O 1s, In 3d, Ga 2p or Zn 2p shell and out of the cell, while the valence electrons relax, without spin, and the atoms and the other core electrons are held. That cost less the 1s level's depth is set against its mean over eight O, or two atoms of that metal, drawn at random from the perfect cell, and the difference is added to the initial-state shift. A defect's cell is aligned with the perfect one on the levels of the half of the atoms that lie furthest from the defect. The atoms described are any hydroxyl's O, the nearest metal to any H on metal and, where electrons are trapped, the nearby metal or pair of metals whose spheres gain most s electrons in r²SCAN. Beside an H, those must also match the metals that hold the electrons in our DFT code. If that leaves no O or no metal, the most changed one is added, which is that within 4 Å whose 1s level the defect moves most, up or down. In, Ga and Zn count as bonded to O within 2.65, 2.35 and 2.5 Å, and to H within 2.45, 2.2 and 2.25, and H to O within 1.3.", "film's_making": "The film is modelled by 8 cubic, periodic and stoichiometric cells of 168 atoms, with no surface and no hydrogen of their own. A learned potential cooled each from a melt, at 270 K/ps from 1,900 to 700 K, at no pressure. r²SCAN relaxed the cells to zero pressure, though a cube keeps a shear stress of about 1 GPa, and aged them: it put a vacancy (neutral, and +2) or a proton at each O, or a hydride beside each metal atom, relaxed, undid that and relaxed again, and kept any form that was over 0.04 eV lower with no O–O or metal–metal bond. A wider search can still find lower ones. A sputtered or ALD film isn't made so, and its structure may differ.", "known_errors": "An initial-state shift can have the wrong sign beside a defect: in our first 450 or so defects, r²SCAN's hole added 0.4 to 1.0 eV at a hydroxyl, and took 0.3 to 1.0 eV from a metal with trapped electrons, 0.2 ± 0.1 from a hydride's metal and 0.1 ± 0.2 from an O beside a vacancy. Beside a charged defect that was alone, with no free carriers, the shifts would be roughly 0.2 eV higher for each positive charge and lower for each negative one, which can be 100% of them, and that isn't added. The few drawn atoms leave the zero of the shifts with a hole unsure by about 0.04 eV, or 8% of a shift of 0.5 eV. In five defects' cells, a cutoff of 600 eV or four k-points moved r²SCAN's shifts by at most 0.01 eV, or 2% of their mean size. Between gases, such shifts were within about 5% of those of PySCF with all electrons, though each metal had only two or three gases. No larger cell was tried, and no second code has repeated a film.", "lab_check": "Against hydroxyls' measured O 1s shifts in eight crystalline hydroxides and oxyhydroxides, r²SCAN's were 14% (0.16 eV) off on average, mostly too small, which passes our bar of 25%. LAK's and HSE06's were 12% off. In amorphous InGaZnO₄, ZnGa₂O₄ and ZnAl₂O₄, seven separations of O 1s from a metal's line, less the same in that metal's own oxide, were 92% (0.23 eV) off in r²SCAN, which misses that bar, though the sources themselves scatter by 0.1 to 0.3 eV. The shifts of metal–metal bonds in GaSe and InSe had the right sign and were 33% too small, but are too few for a test. No shift at a vacancy or a hydride was checked.", "series": "XPS shifts: pairs of H in oxygen vacancies in amorphous InGaZnO₄ (cooled at 270 K/ps)", "cell": {"name": "cell 6, site 118", "atoms_with_no_defect": "In24 Ga24 Zn24 O96", "side_Å": 12.91, "film's_density_g/cm³": 5.75}, "charge": "+2", "hydrogen_is": "one H on metal and a hydroxyl", "metals_about_the_vacant_site_in_the_perfect_film": "In2Ga", "atoms_within_4_Å_of_the_defect_or_described_below,_by_their_numbers_in_this_cell,_xyz_in_Å": "the vacant site: -0.01 0.44 -0.35; H 167: 0.00 0.00 0.00; H 168: -1.75 2.47 0.46; O 163: -1.49 2.86 -0.41; Ga 27: 1.12 0.28 1.07; O 144: -2.46 1.78 2.14; In 19: -1.53 -1.00 -1.48; O 92: -0.74 -2.36 -0.20; Zn 55: -2.71 4.38 -0.92; O 126: 1.55 2.09 0.83; In 17: 0.58 3.38 -0.48; Zn 63: -4.24 2.54 1.50; O 96: -3.78 4.30 0.76; Zn 61: 1.64 1.09 -2.68; O 146: 0.46 2.49 -2.41; O 106: 0.79 -0.13 2.91; O 82: 2.44 -0.47 -1.96; O 159: -3.00 -0.68 0.28; Ga 31: -3.04 0.07 2.03; O 90: 2.87 -0.27 1.28; O 122: -2.69 0.60 -2.12; O 165: 0.43 4.84 1.10; O 155: -4.99 1.49 0.09; In 3: -1.76 2.27 -3.00; Ga 45: -4.12 0.28 -0.91; Zn 57: -3.22 4.91 2.57; Ga 41: -2.52 2.55 3.92; Zn 70: 3.41 -1.07 -0.41; O 112: -0.44 -1.56 -3.35; O 72: -2.09 -1.29 2.75; O 118: -1.74 4.29 3.70; In 18: -2.31 -2.67 1.18; O 121: -1.49 4.37 -2.75; Zn 66: 1.43 -1.83 -2.97; O 148: 1.69 -3.02 1.53; O 105: -4.28 3.31 3.35; Zn 62: -0.02 4.84 3.07", "atoms": [{"line": "O 1s of atom 163", "is": "a hydroxyl's O", "neighbours_(and_how_many_O_each_metal_has)": "Zn at 2.01 Å (5 O), In at 2.14 Å (5 O); H at 0.979 Å", "from_the_defect_Å": 0.98, "in_the_perfect_film": "Zn at 1.98 Å (5 O), Zn at 2.04 Å (4 O), In at 2.07 Å (5 O), In at 2.25 Å (6 O)", "moved_from_there_Å": 0.56, "initial-state_shift_in_r²SCAN_eV": 0.61, "of_which_the_change_from_the_perfect_film_eV": 0.61, "shift_with_the_hole_eV": {"r²SCAN": 1.22, "LAK": 1.35, "HSE06": 1.23}}, {"line": "Ga 2p of atom 27", "is": "the nearest metal to an H on metal", "neighbours": "O at 1.85, 1.87 and 1.92 Å; H at 1.57 Å; nearest metal Zn at 3.04 Å", "from_the_defect_Å": 1.57, "in_the_perfect_film": "O at 1.82, 1.85, 1.90 and 1.91 Å; nearest metal In at 3.04 Å", "moved_from_there_Å": 0.15, "initial-state_shift_in_r²SCAN_eV": 0.4, "of_which_the_change_from_the_perfect_film_eV": 0.03, "shift_with_the_hole_eV": {"r²SCAN": 0.21, "LAK": 0.18, "HSE06": 0.19}}], "other_atoms_within_4_Å": {"columns": "the atom (and its neighbours), its distance from the defect in Å, its initial-state shift in r²SCAN, and the change in that from the perfect film, in eV", "rows": ["O 144 (Ga2Zn) 1.95 0.07 0.04", "In 19 (5 O and 1 H, was 6 O) 2.35 0.61 0.47", "O 92 (In3) 2.48 0.26 0.28", "Zn 55 (5 O) 2.53 -0.23 0.14", "O 126 (In2Ga, was In3Ga) 2.55 0.33 -0.05", "In 17 (5 O) 2.67 0.54 -0.04", "Zn 63 (4 O) 2.70 0.01 0.28", "O 96 (Zn4) 2.74 -0.06 0.09", "Zn 61 (3 O) 2.93 0.74 0.05", "O 146 (In3Zn) 2.96 0.63 0.20", "O 106 (In3Ga) 3.02 0.59 -0.04", "O 82 (InZn3) 3.07 -0.09 -0.04", "O 159 (In2Ga2) 3.09 0.53 0.08", "Ga 31 (4 O) 3.15 -0.07 0.02", "O 90 (In2GaZn) 3.15 -0.05 -0.19", "O 122 (In2Ga, was In3Ga) 3.22 0.74 0.36", "O 165 (InZn3) 3.28 0.33 -0.07", "O 155 (InGaZn) 3.40 0.08 0.05", "In 3 (5 O, was 6 O) 3.46 0.30 0.22", "Ga 45 (4 O) 3.50 0.15 0.15", "Zn 57 (4 O) 3.55 0.43 0.26", "Ga 41 (5 O) 3.55 0.37 0.23", "Zn 70 (4 O) 3.59 -0.32 -0.13", "O 112 (InGaZn2) 3.63 1.03 0.18", "O 72 (In2Ga) 3.69 0.14 0.07", "O 118 (GaZn2) 3.72 0.26 0.15", "In 18 (5 O) 3.73 0.04 0.14", "O 121 (In2Zn2) 3.73 -0.36 0.21", "Zn 66 (4 O) 3.75 0.29 -0.05", "O 148 (In3) 3.78 -0.63 -0.06", "O 105 (GaZn3, was GaZn2) 3.93 -0.03 0.69", "Zn 62 (4 O) 3.93 0.30 -0.01"]}, "initial-state_shifts_in_r²SCAN_of_the_cell's_94_O_other_than_a_hydroxyl's": {"mean_change_from_the_perfect_film_of_the_18_within_4_Å_eV": 0.11, "greatest_eV": {"here": 1.03, "at_the_same_sites_in_the_perfect_film": 0.85}, "number_over_+0.8_eV": {"here": 1, "at_the_same_sites_in_the_perfect_film": 1}}, "rough_addition_to_the_shifts_beside_the_defect_if_it_were_alone,_with_no_background_or_free_carriers,_as_a_point_charge_in_the_film's_calculated_static_permittivity_eV": 0.42, "mean_seconds_for_one_hole_on_16_vCPUs,_with_the_last_two_starting_from_r²SCAN's_orbitals": {"the start in PBEsol": 286, "r²SCAN": 486, "LAK": 606, "HSE06": 2850}, "run_times": ["r²SCAN ground state, with core levels and field gradients, in VASP, 2 runs (168 to 169 atoms): 668 to 670 s each on 16 vCPUs (Intel Xeon).", "single points with a core hole in r²SCAN, then LAK, then HSE06, in VASP, 2 runs (169 atoms): 3,693 to 4,766 s each on 16 vCPUs (AMD EPYC, Intel Xeon).", "LAK ground state, with core levels and field gradients, in VASP (169 atoms): 737 s on 16 vCPUs (Intel Xeon).", "HSE06 ground state, with core levels and field gradients, in VASP (169 atoms): 3,742 s on 16 vCPUs (Intel Xeon)."]}